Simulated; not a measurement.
{"formula": "Au6GaAl", "space_group": "I4/mmm", "property": "electric field gradients and quadrupole couplings", "method": {"name": "r²SCAN", "program": "dft", "known_error": "In our tests on 74 crystals, 83 quadrupole couplings of various elements lay typically 10% from the measured ones, and within 25% four times in five, though small ones can be far off."}, "notes": ["Spin–orbit coupling is left out, which can move the gradients at and beside Au. In our tests it moved some heavy elements' by next to nothing, and Bi's in Bi₂Se₃ by over half."], "caution": "Some of these results are doubtful; see the notes after them.", "values": {"sites": null}, "structure": {"cell": {"a": 4.967, "c": 11.201}, "sites": [["Au", "4e", 0, 0, 0.2552], ["Au", "8g", 0, 0.5, 0.1212], ["Ga", "2a", 0, 0, 0], ["Al", "2b", 0, 0, 0.5]], "relaxed_in": "r²SCAN", "starting_structure": "a calculated one from the Alexandria database"}, "ground_state": {"method": "r²SCAN", "program": "dft", "energy_above_hull_meV_per_atom": 80, "magnetic_order": "none"}, "notes_on_the_results": {"notes": ["The gradients are for atoms at rest. Vzz is the tensor's principal value of largest size, in 10²¹ V/m², and η its asymmetry. C_Q is the size of eQVzz/h, for ¹⁹⁷Au, which has spin 3/2 and Q = +547 mb (Stone, IAEA, INDC(NDS)-0833, 2021). A site's number counts its element's sites in the structure's order. None is given as a value, since a gradient at Au didn't settle.", "The gradient at Au1 didn't settle, since its Vzz of about +0.02 changes by 0.24 on a coarser mesh of k-points.", "At Au2, Vzz = −20.6 along c (towards a neighbouring Au) and η = 0.21, so ¹⁹⁷Au has C_Q = 273 MHz and its NQR line at 137 MHz.", "By Löwdin's projections, Au2's d orbitals hold 9.68 electrons, and dxy + dx²−y² − (dxz + dyz)/2 − dz² is 0.00, with z along the axis of Vzz. These counts move charge from anions to cations, so they compare only between sites with like neighbours, and to about 0.03 electron. A positive imbalance makes Vzz more positive, but uneven p orbitals, which aren't counted, often outweigh it.", "Vzz at other sites: Ga −2.95, Al −1.57.", "At another element's site that isn't called unsure, a coarser mesh of k-points may change the gradient by up to a quarter, or by 0.04 × 10²¹ V/m² where it is small.", "The remaining notes are on the crystal's structure and ground state.", "The crystal's relaxation began in space group Fmmm with 8 atoms in the primitive cell, and ended within 0.03 Å of the higher symmetry of space group I4/mmm."]}, "run_times": {"this_property": ["r²SCAN single point with electric field gradients (8 atoms, 3,200 k-points, 800 eV cutoff): 42 s on 16 vCPUs (AMD EPYC).", "r²SCAN single point with electric field gradients (8 atoms, 1,600 k-points, 800 eV cutoff): 80 s on 4 vCPUs (AMD EPYC).", "r²SCAN single point (8 atoms, 600 k-points): 15 s on 4 vCPUs (AMD EPYC).", "Together these used 18 vCPU-minutes."]}}